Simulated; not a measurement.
{"formula": "AgCd(SO4)2", "space_group": "C2/m", "property": "relaxed structure and formation energy", "method": {"name": "r²SCAN", "program": "dft", "known_error": "On oxides and halides in our tests, it missed measured formation enthalpies by 0.07 eV per atom and volumes by 1% on average. Its competing phases and elements may have used any of our builds. Put on one zero, their energies agreed within 0.13 meV per atom in nine of ten, but about one magnetic run in fifty ended in another state."}, "notes": ["A learned potential took the relaxation's first steps, and DFT finished it. No distortion of lower symmetry was looked for, except any that an order of spins or orbitals brings, so the crystal may be unstable against one.", "The hull is built from a list of measured and predicted phases of these elements, in the same method. Most of those were relaxed by a learned potential and then loosely by DFT, which in a few left the potential's cell as it was.", "In our tests the cohesive energies of 22 transition metals missed by 0.4 eV per atom on average, and a compound carries its elements' errors in proportion.", "A label such as O1 counts that element's sites, in the structure's order.", "Through its 6 O, Ag shares edges with 2 Cd, and corners with 6 S. Through its 6 O, Cd shares edges with 2 Ag, and corners with 6 S. Through its 4 O, S shares corners with 3 Ag and 3 Cd.", "Our list of phases has no other structure of this formula, so none was compared.", "Its gap is called direct or indirect in the zone of the magnetic cell, which is twice as large as the crystal's primitive cell and folds its bands.", "r²SCAN can choose the wrong magnetic order, or give one to a crystal that really has none."], "caution": "Some of these results are doubtful; see the notes after them.", "values": {"formation_energy_eV_per_atom": -1.261, "energy_above_hull_meV_per_atom": 12, "cohesive_energy_eV_per_atom": 3.98, "band_gap_eV": 0.28, "gap_is_direct": false, "least_direct_gap_eV": 0.56, "density_g_per_cm3": 4.29, "volume_Å3_per_atom": 13.29, "magnetic_order": "antiferromagnetic", "kind_of_order_is_decided_in_this_method": true, "net_moment_μB_per_formula_unit": 0.0, "dimensions_of_bonding": 3, "is_polar": false, "nearest_neighbours_Å": {"S–O": 1.46, "Ag–O": 2.11, "Cd–O": 2.24}, "neighbours": {"Ag": "6 O (2 at 2.11 and 4 at 2.42 Å, the nearest two 180° apart) [AgO₆ octahedron, uneven bonds, angles 77 to 103°]", "Cd": "6 O (2 at 2.24 and 4 at 2.31 Å) [CdO₆ octahedron, angles 81 to 99°]", "S": "4 O (1 at 1.46, 1 at 1.48 and 2 at 1.49 Å)", "O1": "1 S at 1.48 Å and 1 Ag at 2.11 Å (S–O–Ag 133°)", "O2": "1 S at 1.46 Å and 1 Cd at 2.24 Å (S–O–Cd 143°)", "O3": "1 S at 1.49 Å, 1 Cd at 2.31 Å and 1 Ag at 2.42 Å"}, "shortest_distances_of_other_pairs_Å": {"Ag–Cd": 3.59}, "lowest_mixture_of_other_formulas": [{"formula": "CdSO4", "space_group": "Pmn2_1", "share_of_atoms": 0.5, "formation_energy_eV_per_atom": -1.533, "structure_is_from": "the Materials Project"}, {"formula": "AgSO4", "space_group": "C2/c", "share_of_atoms": 0.5, "formation_energy_eV_per_atom": -1.013, "structure_is_from": "the Materials Project"}], "energy_above_that_mixture_meV_per_atom": 12}, "structure": {"cell": {"a": 8.212, "b": 5.423, "c": 7.183, "beta": 94.28}, "sites": [["Ag", "2a", 0, 0, 0], ["Cd", "2c", 0, 0, 0.5], ["S", "4i", 0.3536, 0, 0.2522], ["O", "4i", 0.2541, 0, 0.0714], ["O", "4i", 0.2576, 0, 0.4153], ["O", "8j", 0.0403, 0.2764, 0.7429]], "relaxed_in": "r²SCAN", "before_relaxation": {"source": "a calculated one, made by putting other elements into a structure from the Materials Project or the Crystallography Open Database and relaxing it with the learned potential PET-OMat", "space_group": "C2/m", "cell": {"a": 8.408, "b": 5.502, "c": 7.329, "beta": 94.7}, "sites": [["Ag", "2a", 0, 0, 0], ["Cd", "2c", 0, 0, 0.5], ["S", "4i", 0.3478, 0, 0.2547], ["O", "4i", 0.2497, 0, 0.0752], ["O", "4i", 0.254, 0, 0.4152], ["O", "8j", 0.0477, 0.2778, 0.7406]]}}, "notes_on_the_results": {"notes": ["The formation energy is relative to fcc Ag, hcp Cd, orthorhombic S₈ and O₂ molecules.", "Without a U, the gap in r²SCAN of a compound with moments on an open d shell can be several times too narrow."]}, "run_times": {"relaxation_and_ground_state": ["The learned potential PET-MAD, first guess at the structure, which DFT may not use (12 atoms): 16 s on 4 vCPUs (Intel Xeon).", "r²SCAN single point, 2 runs (12 atoms): 11 s (180 k-points, light settings) and 23 s (64 k-points, spin-polarised) on 4 vCPUs (Intel Xeon).", "r²SCAN single point, 11 runs (spin-polarised): from 9 s (12 atoms, 180 k-points, light settings) to 57 s (24 atoms, 294 k-points) on 16 vCPUs (Intel Xeon), summing to 3.4 min.", "r²SCAN relaxation (12 atoms, 240 k-points, spin-polarised, 6 steps): 24 s on 16 vCPUs (Intel Xeon).", "r²SCAN single point with band energies, 3 runs (24 atoms, 294 k-points, spin-polarised): from 44 s (bands at 44 k-points) to 1.8 min (bands at 209 k-points) on 16 vCPUs (Intel Xeon), summing to 3.8 min.", "Together these used 2.1 vCPU-hours."]}}